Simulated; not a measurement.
{"formula": "Li3TaO4", "space_group": "C2/c", "property": "point defect", "of": {"defect": "F on O's site", "site": ["O", "8f", 0.1956, 0.1249, 0.3678]}, "method": {"name": "HSE06 supercell at one k-point, with the atoms held where r²SCAN left them after a search in PBEsol, and corrected for its size", "program": "VASP 6.6.1, with our DFT code for the band gap and the permittivities, and pydefect 0.10.1 for the correction", "known_error": "Twenty donors' levels were 0.13 eV from measured ones on average, but the eight deeper than 0.1 eV were 0.3 off and the worst 1.2."}, "notes": ["A charge more negative than −1 would be unusual for this defect, and isn't counted. Its last electrons may be trapped on the host's atoms beside it.", "Only the nearest neighbours are listed, so longer bonds may be left out.", "In such a compound of Ta, HSE06's gap may be too wide as well as too narrow, and the levels' depths err with it.", "The remaining notes are on the crystal's structure and ground state.", "In a wide-gap oxide of Ti, V, Nb, Ta, Mo or W, the gap in r²SCAN is typically 0 to 15% below the measured edge of absorption, by our tests."], "caution": "Some of these results are doubtful; see the notes after them.", "values": {"host_band_gap_eV": 6.21, "stable_charges": [1, -1], "further_charges_may_be_stable": true, "transition_levels": [{"charges": "+1/-1", "above_valence_band_eV": 4.98, "below_conduction_band_eV": 1.23}]}, "structure": {"cell": {"a": 8.478, "b": 8.494, "c": 9.28, "beta": 117.06}, "sites": [["Li", "8f", 0.0413, 0.1023, 0.1251], ["Li", "8f", 0.1809, 0.3767, 0.3637], ["Li", "8f", 0.1869, 0.1186, 0.8862], ["Ta", "8f", 0.0796, 0.3583, 0.6248], ["O", "8f", 0.0578, 0.3904, 0.1126], ["O", "8f", 0.0606, 0.1372, 0.6179], ["O", "8f", 0.1657, 0.3762, 0.8625], ["O", "8f", 0.1956, 0.1249, 0.3678]], "relaxed_in": "r²SCAN", "starting_structure": "a measured one from the Crystallography Open Database"}, "ground_state": {"method": "r²SCAN", "program": "our DFT code", "energy_above_hull_meV_per_atom": 0, "magnetic_order": "none"}, "notes_on_the_results": {"notes": ["Charges from +1 to −3 were calculated, in a supercell of 128 atoms whose images lie 9.3 Å apart. There, at one mean-value k-point, away from Γ, VASP relaxed 19 defect structures with PBEsol, and then, with r²SCAN, the best at each charge that the defect held. A relaxation stops, often at its first step in the second functional, once it is predicted to gain under 4 meV more in the first or 8 meV in the second, and that gain is counted. One that runs out of steps may have up to 50 meV left. The size correction (after Kumagai and Oba) uses a static permittivity of 14 to 21 by axis. Of three sites it is on the one that is lowest at a charge of +1, by 0.01 and 0.21 eV in PBEsol. Its other charges were started only there, and on another site its levels may differ. Of the four sites that O has, only three were calculated.", "VASP then ran HSE06 on six of the defect's structures and on the perfect cell, with the atoms held. Those are the states that were stable in r²SCAN or might become so, and the hybrid hasn't tested any other charge. The valence-band top is the perfect cell's highest level, moved by r²SCAN's step from its k-point to the true top, and the gap of 6.2 eV is HSE06's by our DFT code. These values leave out spin–orbit coupling, which narrows the ground state's gap by 0.05 eV.", "The study in r²SCAN has these doubts. At a charge of −3, but for the move of the conduction-band bottom to HSE06's, electrons are bound hardly more deeply than in the perfect crystal, if at all, and may lie on the host. So that charge isn't counted. By this method an electron also traps itself in the perfect crystal, by 1.01 eV, so no more than the rest of its depth binds it to the defect. Whether a charge more negative than −1 is stable isn't known, since that turns on an energy that this method can't give. The hybrid ran only on its structures, so a level beside a charge of −3 isn't settled here either.", "As the Fermi level rises through the gap, the defect's charge seems to go from +1 to −1, then −3. (+1/−1) lies 4.98 eV above the valence-band top and 1.23 eV below the conduction-band bottom. It takes more than one electron at once, but there the charge 0 lies 0.02 eV higher, so near that a negative U isn't shown. (−1/−3) isn't settled, and came out 5.67 eV above the valence-band top and 0.54 eV below the conduction-band bottom. It takes more than one electron at once (negative U), and there the charge −2 lies 0.11 eV higher.", "Counting from the valence-band top, the study from r²SCAN's energies, in the same gap, has (+1/0) at 4.50 eV; (0/−1) unsettled at 5.50 eV; (−1/−3) at 5.70 eV. That study's energy at a charge of 0 isn't plain r²SCAN's, whose self-interaction tends to spread a carrier. The trapped electron's energy is taken from its orbital, as calculated in the same structure without that carrier. Not all of that study's levels are settled.", "At a charge of +1, it has 5 Li at 2.06 to 2.34 Å and 1 Ta at 2.12 Å, where O had 1 Ta at 1.88 Å and 5 Li at 2.04 to 2.22 Å. At a charge of −1, it has 5 Li at 2.04 to 2.28 Å and 1 Ta at 2.24 Å, where O had 1 Ta at 1.88 Å and 5 Li at 2.04 to 2.22 Å. At a charge of −3, it has 5 Li at 2.03 to 2.26 Å and 1 Ta at 2.24 Å, where O had 1 Ta at 1.88 Å and 5 Li at 2.04 to 2.22 Å.", "With self-interaction taken out, the study in r²SCAN traps an electron 1.71 eV from the conduction-band bottom, at a charge of 0. Methods can differ by half an eV or more on such a carrier, even on one structure."]}, "run_times": {"this_property": ["Our DFT code, r²SCAN single point (32 atoms, 32 k-points): 11 s on 4 vCPUs (AMD EPYC).", "Our DFT code, HSE06 single point with band energies (32 atoms, 18 k-points, bands at 3 k-points): 64 s on 16 vCPUs (AMD EPYC).", "Our DFT code, r²SCAN single point with band energies (32 atoms, 72 k-points, bands at 4 k-points): 7 s on 16 vCPUs (AMD EPYC).", "Our DFT code, r²SCAN DFPT Γ-point phonons, permittivity and Born charges with their ground state (32 atoms, 32 k-points, further k-points of its own for the field's response): 52 s on 16 vCPUs (AMD EPYC).", "pydefect, finite-size charge corrections, 28 runs: 2 to 5 s each on 4 vCPUs, summing to 88 s.", "Its runs, timed or not, include those on the perfect crystal, and the semilocal search for the defect's structures."]}}